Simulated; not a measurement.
{"film": "amorphous In–Sn–Zn oxide (In:Sn:Zn = 4:1:1)", "defect": "an oxygen vacancy", "series": "Oxygen vacancies in amorphous In–Sn–Zn oxide (In:Sn:Zn = 4:1:1), from site to site", "method": "Plane-wave PAW DFT in our DFT code, at the one k-point (¼, ¼, ¼) and at the film's own fixed lattice. r²SCAN found the structures, with the middle of a smooth cutoff at 330 eV in the searches and then at 540 eV. HSE06, DD-PBE0 and HISS are single points at those structures, at 510 eV. DD-PBE0 has 1/ε∞ = 0.248 of exact exchange, by the film's calculated ε∞, and HISS is a double range-separated hybrid. An even number of electrons was relaxed without spin, and then tested for a lower magnetic state in r²SCAN, but in the hybrids only at saddles with a narrow gap. \"HSE06, relaxed\" is no single point, but has each structure converged again in HSE06. At each charge DFT relaxed starting structures about the site, and for a full shell that stayed there a learned potential proposed more. The lowest form at the site was taken, which needn't be the lowest in the cell. Where hops were searched, it then settled, step by step, into any lower minimum that it reaches with its electrons kept, either over less than 0.2 eV or, if that minimum is no hop away, by a way no higher than its lowest hop. Values are for the settled form unless they say otherwise. A vacancy lies at that O site of the perfect film which is left over when all O are matched to those by the least movement, so it can move while trapped electrons stay on some of the same metals. An ionised one often settles at another site, and its main level then includes that move. Annealing, which wasn't done, would let an ionised one find lower sites and the glass close up further about it, and so raise its levels. Where no other start held two electrons, some moved metals or an O by 1 to 3 Å to make room for them, and how fast such a form arises is unknown. A formation energy has the Fermi level at the conduction edge, counts O from ½O₂ and H from ½H₂ at rest, and has Kumagai and Oba's correction for a charge's images. A level (q/q′) is the Fermi level at which those charges tie. Levels are counted from the same method's conduction edge in the perfect cell, with its atoms at rest, so a negative one is in the gap and a positive one in the band. That edge is at Γ, from a 2×2×2 mesh. Electrons that spread over more than a quarter of the atoms are the band's, and give no value. Atoms' shares and charges, lengths and harmonic wavenumbers are r²SCAN's. A free energy adds the ideal gas and three modes for each atom that comes or goes, and no other change in the film's vibrations or edges. To see whether the glass itself had relaxed, each full shell's form was undone, with any missing O put back in the best of up to 25 holes. A form one hop away wasn't, and may include such a gain. It's the end of one of the lowest few hops, and others may end lower. A metal counts as bonded to O and to H within 2.65 and 2.45 Å for In, 2.6 and 2.35 Å for Sn and 2.5 and 2.25 Å for Zn. A bond to O is broken or made if it passes that by 0.15 Å on both sides. Coordinates are in Å from the O, the vacant site, the H or the middle of two H.", "film's_making": "The film is modelled by 6 cubic and periodic cells of 150 atoms, with no surface and no hydrogen of their own. They're fully oxidised (In at +3, Sn at +4, Zn at +2), so no cation dopes them, and they have no carriers. A learned potential cooled each from a melt, at 30 K/ps from 1,900 to 700 K, at no pressure. Its cations began mixed at random, and cells so small can't show whether they would separate. r²SCAN relaxed the cells to zero pressure, though a cube keeps a shear stress, mostly of 1 to 2 GPa, and aged them: it put a vacancy (neutral, and +2) or a proton at each O, or a hydride beside each metal atom, relaxed, undid that and relaxed again, and kept forms that were over 0.04 eV lower with no O–O or metal–metal bond. A wider search can still find lower ones. A sputtered or ALD film isn't made so, and its structure may differ.", "known_errors": "A random sample of defects was repeated, across some tens of amorphous oxides of In or Sn with various other cations. At the same structures, 34 r²SCAN levels differed in VASP by 0.03 eV, and 70 formation energies by 0.05 (root mean squares; 2 and 4% of the gap). From each method's conduction edge, 136 levels lay on average 0.53 eV higher in r²SCAN than in the RPA with G₀W₀'s edge, and 0.38 higher in HSE06 (20 and 14% of G₀W₀'s gap). DD-PBE0's and HISS's differed from the RPA's by 2 and 4% of it (root mean squares), though their gaps are 19 and 23% wider. None of those was a one-electron level, or that of a hydroxyl's own search. The following tests are of the same methods in amorphous In–Ga–Zn oxides, and not in this film. At 34 sites r²SCAN's search was repeated with twice the effort and another seed. Of their 60 forms, 49 kept their energy within 0.05 eV. Seven came out lower, by up to 0.4 eV (about 30% of r²SCAN's gap), and four higher, by up to 0.75. Forms in five compositions were relaxed again in cells eight times as large, in r²SCAN at the lower cutoff and with no new search. Some bare vacancies then gave their electrons to the band, and fell by 0.4 to 1.5 eV (30% of r²SCAN's gap or more), so the small cell can hold forms that a film wouldn't. They were all three neutral ones whose filled level lay within 0.3 eV of the conduction edge, three of 13 from there to 0.7, and seven of nine at +1 within 0.6, but none of 13 deeper forms. With electrons kept at the defect, 39 levels moved by 0.05 eV (root mean square; 4% of that gap), and 81 formation energies by 0.06, but 20 others, in which more than five atoms move over 0.5 Å, by 0.18 (15%). Where the ionised vacancy barely stays at its site, how far it settles depends on the search. ", "lab_check": "Nothing that this method gives for defects in this film has been checked against measurements. Against six measured amorphous oxides with Sn or Mg, HSE06's gaps were on average 31% too narrow, and HISS's and DD-PBE0's 12 and 15% off (root mean squares). What follows is of the same method in oxides of In, Ga and Zn alone. We found no measured thermodynamic level or formation energy of this defect in an amorphous film, so those and their trends with composition are unchecked. In crystalline ZnO, each method makes the vacancy deep, with no stable +1 charge, as is observed. Its filled level's depth there was 32% (1.0 eV) less than its absorption peak's energy in HSE06, which misses our bar of 0.8 eV, and 9 to 11% less in DD-PBE0 and HISS. With no bar set, 53 neutral vacancies' filled levels in amorphous InGaZnO₄ were compared with the mean optical depths of states in two sorts of transistor, which were put down to vacancies only by comparison with DFT. On average HSE06's were 17 and 31% too shallow, DD-PBE0's 36 and 13% too deep, and HISS's within 15%. HSE06's gap of amorphous InGaZnO₄ is 21% under measured ones, and DD-PBE0's and HISS's are 8 to 9% over.", "cell": {"atoms": "In40 Sn10 Zn10 O90", "side_Å": 12.44, "film's_density_g/cm³": 6.72}, "site": "cell 4, site 126 (In3Zn), an O that was chosen at random, apart from its cell's others", "that_O_in_the_perfect_film": {"its_metals_(and_how_many_O_each_has)": "Zn at 1.94 Å (4 O), In at 2.16 Å (6 O), In at 2.17 Å (5 O), In at 2.31 Å (5 O)", "Bader_charge_e": -1.28, "electron's_potential_energy_over_the_mean_at_O_eV": -0.31, "atoms_within_3.5_Å_xyz": "O 0.00 0.00 0.00; Zn 0.53 0.83 1.67; In -0.45 -2.05 0.55; In 1.38 -0.13 -1.67; In -2.04 1.05 0.30; O -1.48 0.51 2.24; O -1.65 -1.93 -1.37; O 1.11 1.84 -2.21; O 1.18 -2.75 -0.87; O -1.33 2.82 -0.57; O 0.55 -1.94 2.45; O 3.27 0.09 -0.60; O 0.25 -1.07 -3.16; O -1.79 1.17 -2.58; O -2.45 -1.99 1.24; O 2.43 1.08 2.19; O 0.13 2.72 2.14"}, "cell's_gap_eV": {"r²SCAN": 0.9, "HSE06": 1.91, "DD-PBE0": 2.58, "HISS": 2.82, "HSE06, relaxed": 1.98}, "calculated_static_permittivity_in_the_correction": 15.4, "charges": [{"charge": "+2", "starting_structures": "30, of which 6 went to another place or bonding", "has_settled_at_another_O_site": {"its_metals_(and_how_many_O_each_has)": "Sn at 2.01 Å (6 O), In at 2.06 Å (5 O), In at 2.20 Å (6 O)", "Bader_charge_e": -1.29, "electron's_potential_energy_over_the_mean_at_O_eV": 0.65}, "from_the_chosen_site_Å": 3.09, "film's_change": {"furthest_move": "O by 3.11 Å", "move_over_0.5_Å": "8 O", "bonds_broken": "3 In–O, 1 Sn–O and 1 Zn–O", "bonds_made": "4 In–O, 2 Sn–O and 1 Zn–O"}, "atoms_within_3.5_Å_xyz": "O -0.98 -1.28 -0.59; Sn -1.91 0.69 -0.47; O -0.62 2.10 0.31; In 1.52 1.77 0.04; In 0.32 -2.25 0.69; O 1.18 0.91 1.99; O 2.30 0.16 -1.06; O -1.09 0.98 -2.27; O -2.53 0.71 1.59; O -1.06 -1.84 2.27; O 2.20 -1.84 1.59; In -0.94 1.97 2.56", "formation_energy_eV": {"r²SCAN": 1.49, "HSE06": 1.42, "DD-PBE0": 2.03, "HISS": 2.38, "HSE06, relaxed": 1.44}, "of_which_the_images'_correction_in_r²SCAN_eV": 0.36, "formation_energy_at_the_chosen_site,_before_it_settles_eV": {"r²SCAN": 2.87, "HSE06": 2.92, "DD-PBE0": 3.54, "HISS": 4.07}}, {"charge": "+1", "starting_structures": "5, of which 5 gave electrons to the conduction band", "no_form": "r²SCAN found none here, and the hybrids weren't tried."}, {"charge": "0", "starting_structures": "34, of which 5 gave electrons to the conduction band", "trapped_electrons": {"of_the_highest_filled_level": "Zn with 3 O has 18% (and gains 0.49 e), In with 4 O has 11% (and gains 0.34 e), In with 5 O has 9% (and gains 0.32 e)", "closest_of_those_metals": "Zn–In at 2.95 Å, against 3.24 in the perfect film"}, "film's_change": {"furthest_move": "In by 0.43 Å", "bonds_made": "1 In–O"}, "atoms_within_3.5_Å_xyz": "Zn 0.53 0.76 1.38; In 1.35 -0.19 -1.53; In -0.38 -1.93 0.60; O -1.44 0.48 2.23; In -2.34 1.25 0.56; O -1.57 -1.85 -1.34; O 1.06 1.79 -2.11; O 1.22 -2.76 -0.87; O -1.40 2.78 -0.55; O 0.59 -1.98 2.50; O 0.27 -1.05 -3.13; O 0.15 2.63 2.03; O 3.29 0.08 -0.59; O -2.41 -1.98 1.25; O 2.42 1.04 2.17; O -1.81 1.19 -2.71", "trapped_electrons'_Kohn–Sham_level_eV": {"r²SCAN": -0.38, "HSE06": -0.86, "DD-PBE0": -1.49, "HISS": -1.35, "HSE06, relaxed": -0.92}, "formation_energy_eV": {"r²SCAN": 4.01, "HSE06": 3.78, "DD-PBE0": 3.8, "HISS": 4.29, "HSE06, relaxed": 3.75}}], "level_(+2/0)_from_the_conduction_edge_eV": {"r²SCAN": 1.26, "HSE06": 1.18, "DD-PBE0": 0.88, "HISS": 0.95, "HSE06, relaxed": 1.15}, "stable_charge_at_the_conduction_edge,_before_any_hop": {"r²SCAN": "+2", "HSE06": "+2", "DD-PBE0": "+2", "HISS": "+2", "HSE06, relaxed": "+2"}, "those_methods_agree_on_it": true, "levels_with_every_charge_at_the_chosen_site_eV": {"(+2/0)": {"r²SCAN": 0.57, "HSE06": 0.43, "DD-PBE0": 0.13, "HISS": 0.11}}, "notes": ["At charge +2, the film doesn't go back once the defect is undone, but in r²SCAN stays 0.45 eV over where it began.", "At charge 0, r²SCAN's search found a way under 0.2 eV high on which it gives electrons to the conduction band."], "note_on_the_runs": "A run of rough relaxations has up to four, with the time of all and the steps of the longest.", "run_times": ["rough r²SCAN relaxations of a search, in our DFT code, 46 runs (149 to 150 atoms): 55 to 1,406 s each on 4 vCPUs (AMD EPYC, AMD EPYC 9755, Intel Xeon).", "relaxations with a learned potential, and not DFT, 2 runs (149 atoms): 6 to 7 s each on one shared H100.", "r²SCAN relaxation and single point, in our DFT code, 5 runs (149 to 150 atoms): 122 to 309 s each on 8 vCPUs (AMD EPYC, AMD EPYC 9755, Intel Xeon).", "single points in HSE06, DD-PBE0, HISS, with the search for lower states, in our DFT code, 4 runs (149 to 150 atoms): 37 to 46 s each on one H100.", "HSE06 relaxation and single point, in our DFT code, 4 runs (149 to 150 atoms): 21 to 40 s each on one H100.", "the molecule O₂ in each method, in our DFT code (2 atoms): 44 s on one H200.", "r²SCAN force constants by finite differences, in our DFT code (150 atoms): 134 s on 8 vCPUs (AMD EPYC).", "single points in r²SCAN, HSE06, DD-PBE0, HISS, with the search for lower states, in our DFT code (150 atoms): 99 s on one H100.", "single points in HSE06, with the search for lower states, in our DFT code (150 atoms): 33 s on one H100."]}